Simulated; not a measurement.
{"formula": "SrGaSn", "space_group": "P6_3/mmc", "property": "surface energy and work function", "of": {"face": "(0 0 0 1)", "termination": "half a plane of Sr, with Sn at 2.20 Å beneath it as cut"}, "method": {"name": "r²SCAN on a slab", "program": "dft", "known_error": "In our r²SCAN tests, work functions were 0.2 eV too low on average and up to 0.7 (37 faces of 16 crystals), and five elements' mean surface energies within 21% of measurement; compounds' are untested."}, "notes": ["The surface stress is rough: in our test on one face of a metal, it went from 0.8 to 1.9 N/m with the mesh and the thickness.", "The cut leaves half of one plane on each side, and a face that ends in a whole plane can have very different values.", "The cut breaks 16.7 Sr–Sn (3.43 Å) bonds per nm², for the two new faces together.", "The slab is bare and stoichiometric. A learned potential (PET-OMat) chose its cut and starting positions, from which r²SCAN relaxed it. A reconstruction may have been missed, and no other thickness was tried.", "The values leave out spin–orbit coupling."], "values": {"surface_energy_J_per_m2": 0.8, "work_function_eV": 2.16, "tensile_surface_stress_averaged_over_directions_N_per_m": -0.1, "outer_atoms_move_out_from_slab_middle_A": {"Sr": -0.37}}, "structure": {"cell": {"a": 4.56, "c": 18.935}, "sites": [["Sr", "2a", 0, 0, 0], ["Sr", "2b", 0, 0, 0.25], ["Ga", "4f", "1/3", "2/3", 0.1607], ["Sn", "4f", "1/3", "2/3", 0.6164]], "relaxed_in": "r²SCAN", "starting_structure": "a measured one from the Crystallography Open Database", "slab": {"atoms": 24, "thickness_A": 18.9, "surface_cell": {"a": 4.56, "b": 7.9, "gamma": 90.0}}}, "ground_state": {"method": "r²SCAN", "program": "dft", "energy_above_hull_meV_per_atom": 0, "magnetic_order": "none"}, "notes_on_the_results": {"notes": ["The slab has a gap of 0.15 eV, at whose middle the Fermi level is taken.", "Another cut of this face gives 0.95 J/m², as the mean of its two sides."]}, "run_times": {"this_property": ["The learned potential PET-OMat, first guess at the structure, which DFT may not use (12 atoms): 7 s on 4 vCPUs (Intel Xeon).", "The learned potential PET-OMat, screening and relaxations of candidate slabs, 3 runs (at most 112 atoms): from 25 s (1 face) to 5.0 min (14 faces) on 16 vCPUs, summing to 6.1 min.", "r²SCAN relaxation in a fixed cell, 5 runs (cell with vacuum): from 17 s (12 atoms, 64 k-points, 6 steps) to 4.0 min (36 atoms, 16 k-points, 16 steps) on 16 vCPUs (AMD EPYC), summing to 8.2 min.", "r²SCAN single point, 8 runs: from 12 s (12 atoms, 576 k-points) to 92 s (48 atoms, 36 k-points, cell with vacuum) on 16 vCPUs (AMD EPYC), summing to 7.7 min.", "r²SCAN single point (12 atoms, 144 k-points, cell with vacuum): 39 s on 4 vCPUs (AMD EPYC).", "r²SCAN single point with band energies (24 atoms, 84 k-points, bands at 22 k-points, cell with vacuum): 73 s on 16 vCPUs (AMD EPYC).", "Together these used 6.3 vCPU-hours.", "These runs were for 5 cuts of its faces together."]}}